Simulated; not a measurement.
{"formula": "PbO2", "space_group": "I4/m", "property": "band gap", "method": {"name": "HSE06, without phonons or spin–orbit coupling, but for the values that name the coupling", "program": "dft", "known_error": "In our tests on 150 semiconductors to which it gave 1 to 4 eV, HSE06 missed the measured gap by 0.3 eV on average, and was up to about 1 eV too narrow in ionic ones."}, "notes": ["HSE06's band edges were sought on its k-mesh, at points where the ground state's bands lie at or near their edges, and where its own levels pointed to a narrower gap. So a place that symmetry doesn't fix is usually taken from those bands, and is only rough.", "The change that spin–orbit coupling makes to the gap is from HSE06 made self-consistent with it.", "Coordinates of k are in the reciprocal axes of the conventional cell."], "caution": "The crystal's structure or ground state is in some doubt; see the notes after the results.", "structure": {"cell": {"a": 11.205, "c": 3.379}, "sites": [["Pb", "8h", 0.1509, 0.3351, 0], ["O", "8h", 0.0413, 0.6596, 0], ["O", "8h", 0.2893, 0.6559, 0]], "relaxed_in": "r²SCAN", "starting_structure": "a calculated one from the Alexandria database"}, "values": {"band_gap_eV": 1.38, "gap_type": "indirect", "valence_top_at": "near k = (0, 0, 0.44)", "conduction_bottom_at": "Γ", "least_direct_gap_eV": 1.53, "least_direct_gap_at": "Γ", "band_gap_with_spin_orbit_eV": 1.38, "least_direct_gap_with_spin_orbit_eV": 1.54}, "measured": ["Measured on PbO2 (β, P42/mnm): optical gap 1.7 eV."], "ground_state": {"method": "r²SCAN", "program": "dft", "energy_above_hull_meV_per_atom": 76, "band_gap_eV": 0.7, "band_gap_with_spin_orbit_eV": 0.72, "magnetic_order": "none"}, "notes_on_the_results": {"notes": ["The remaining notes are on the crystal's structure and ground state.", "The crystal lies 76 meV per atom above another structure of this formula, a measured one (COD 9014175) in space group P4_2/mnm."]}, "run_times": {"this_property": ["HSE06 single point with band energies, 2 runs (12 atoms): 12 s (24 k-points, bands at 2 k-points) and 15 s (81 k-points, bands at 5 k-points) on 16 vCPUs (AMD EPYC).", "HSE06+SOC single point with band energies (12 atoms, 24 k-points, bands at 2 k-points): 64 s on 16 vCPUs (AMD EPYC).", "Together these used 24 vCPU-minutes."]}}